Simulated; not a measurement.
{"formula": "LiPbRu2O8", "space_group": "C2/m", "property": "relaxed structure and formation energy", "method": {"name": "r²SCAN", "program": "dft", "known_error": "On oxides and halides in our tests, it missed measured formation enthalpies by 0.07 eV per atom and volumes by 1% on average. Its competing phases and elements may have used any of our builds. Put on one zero, their energies agreed within 0.13 meV per atom in nine of ten, but about one magnetic run in fifty ended in another state."}, "notes": ["A learned potential took the relaxation's first steps, and DFT finished it. No distortion of lower symmetry was looked for, except any that an order of spins or orbitals brings, so the crystal may be unstable against one.", "The values with spin–orbit coupling rest on a further run, with no atom moved and the spins started along c. All the others leave it out. In our tests on four compounds of Pb, formation energies lay 0.12 eV per atom below measured enthalpies on average without the coupling, and 0.03 below with it.", "The hull is built from a list of measured and predicted phases of these elements, in the same method. Most of those were relaxed by a learned potential and then loosely by DFT, which in a few left the potential's cell as it was.", "In our tests the cohesive energies of 22 transition metals missed by 0.4 eV per atom on average, and a compound carries its elements' errors in proportion.", "Without spin–orbit coupling, which lowers free atoms of Tl, Pb, Bi and Po, the cohesive energy is too high.", "The states at the Fermi level are averaged over about 0.1 eV.", "A label such as O1 counts that element's sites, in the structure's order.", "Through its 6 O, Li shares edges with 2 Pb, and corners with 6 Ru. Through its 6 O, Pb shares edges with 2 Li, and corners with 6 Ru. Through its 4 O, Ru shares corners with 3 Li and 3 Pb.", "The formation energy is relative to bcc Li, fcc Pb, hcp Ru and O₂ molecules.", "Our list of phases has no other structure of this formula, so none was compared.", "Without a U, r²SCAN can turn an insulating oxide or halide with moments into a metal.", "The magnetic orders were compared without spin–orbit coupling, which is strong on Ru, and can change which is lowest.", "r²SCAN can give a metal moments that are too large, or that the real one lacks, and can choose the wrong order."], "values": {"formation_energy_eV_per_atom": -1.081, "energy_above_hull_meV_per_atom": 99, "cohesive_energy_eV_per_atom": 4.39, "band_gap_eV": 0.0, "states_at_fermi_level_per_eV_per_atom": 0.21, "unenhanced_sommerfeld_coefficient_mJ_per_K2_per_mol_of_atoms": 0.5, "density_g_per_cm3": 4.99, "volume_Å3_per_atom": 15.1, "magnetic_order": "ferromagnetic", "kind_of_order_is_decided_in_this_method": true, "net_moment_μB_per_formula_unit": 3.0, "formation_energy_with_spin_orbit_eV_per_atom": -1.054, "band_gap_with_spin_orbit_eV": 0.0, "states_at_fermi_level_with_spin_orbit_per_eV_per_atom": 0.21, "dimensions_of_bonding": 3, "is_polar": false, "nearest_neighbours_Å": {"Ru–O": 1.71, "Li–O": 2.02, "Pb–O": 2.49}, "neighbours": {"Li": "6 O (2 at 2.02 and 4 at 2.16 Å) [LiO₆ octahedron, angles 85 to 95°]", "Pb": "6 O (4 at 2.49 and 2 at 2.50 Å) [PbO₆ octahedron, angles 72 to 108°]", "Ru": "4 O (1 at 1.71 and 3 at 1.76 Å) [RuO₄ tetrahedron, angles 104 to 113°]", "O1": "1 Ru at 1.71 Å and 1 Li at 2.02 Å", "O2": "1 Ru at 1.76 Å and 1 Pb at 2.50 Å (Ru–O–Pb 126°)", "O3": "1 Ru at 1.76 Å, 1 Li at 2.16 Å and 1 Pb at 2.49 Å"}, "shortest_distances_of_other_pairs_Å": {"Li–Ru": 3.5, "Li–Pb": 3.6, "Pb–Ru": 3.71, "Ru–Ru": 3.93}, "lowest_mixture_of_other_formulas": [{"formula": "Pb3Ru4O13", "space_group": "Pmma", "share_of_atoms": 0.556, "formation_energy_eV_per_atom": -1.2, "structure_is_by_analogy": true}, {"formula": "LiRuO3", "space_group": "Pnna", "share_of_atoms": 0.208, "formation_energy_eV_per_atom": -1.48, "structure_is_from": "our own calculations"}, {"formula": "O2", "space_group": "C2/m", "share_of_atoms": 0.125, "formation_energy_eV_per_atom": -0.028, "structure_is_from": "the Materials Project"}, {"formula": "Li3RuO4", "space_group": "P2/c", "share_of_atoms": 0.111, "formation_energy_eV_per_atom": -1.808, "structure_is_from": "the Materials Project"}], "energy_above_that_mixture_meV_per_atom": 99}, "structure": {"cell": {"a": 8.59, "b": 5.871, "c": 7.191, "beta": 91.94}, "sites": [["Li", "2a", 0, 0, 0], ["Pb", "2c", 0, 0, 0.5], ["Ru", "4i", 0.3702, 0, 0.22], ["O", "4i", 0.2339, 0, 0.0408], ["O", "4i", 0.2855, 0, 0.4396], ["O", "8j", 0.0171, 0.2491, 0.7805]], "relaxed_in": "r²SCAN", "before_relaxation": {"source": "a calculated one from the Alexandria database", "space_group": "C2/m", "cell": {"a": 9, "b": 5.984, "c": 7.3, "beta": 90.76}, "sites": [["Li", "2a", 0, 0, 0], ["Pb", "2c", 0, 0, 0.5], ["Ru", "4i", 0.3613, 0, 0.2251], ["O", "4i", 0.2256, 0, 0.0527], ["O", "4i", 0.2735, 0, 0.4432], ["O", "8j", 0.0288, 0.2508, 0.7767]]}}, "notes_on_the_results": {"notes": ["It has no gap, as the valence and conduction bands overlap, by at least 0.31 eV.", "With spin–orbit coupling it has no gap, as the valence and conduction bands, of both spins together, overlap by at least 0.29 eV. Without it there is none, as they overlap by at least 0.31 eV. The two overlaps come from different k-points, so a change in them needn't all be the coupling's."]}, "run_times": {"relaxation_and_ground_state": ["The learned potential PET-MAD, first guess at the structure, which DFT may not use (12 atoms): 15 s on 4 vCPUs (Intel Xeon).", "r²SCAN single point, 2 runs (12 atoms): 12 s (48 k-points, spin-polarised) and 22 s (144 k-points, light settings) on 4 vCPUs (Intel Xeon).", "r²SCAN single point, 20 runs (spin-polarised): from 8 s (12 atoms, 196 k-points, light settings) to 2.1 min (48 atoms, 144 k-points) on 16 vCPUs (Intel Xeon), summing to 8.5 min.", "r²SCAN relaxation, 2 runs (spin-polarised, 7 steps): 31 s (12 atoms, 245 k-points) and 1.7 min (48 atoms, 64 k-points) on 16 vCPUs (Intel Xeon).", "r²SCAN single point with band energies, 4 runs (12 atoms, 576 k-points, spin-polarised): from 14 s (bands at 17 k-points) to 40 s (bands at 320 k-points) on 16 vCPUs, summing to 2.1 min.", "r²SCAN single point with density of states (12 atoms, 147 k-points, 1,176-point k-mesh for the density of states, spin-polarised): 26 s on 16 vCPUs (Intel Xeon).", "r²SCAN+SOC single point with density of states (12 atoms, 147 k-points, 1,176-point k-mesh for the density of states): 78 s on 16 vCPUs (Intel Xeon).", "r²SCAN+SOC single point with band energies (12 atoms, 147 k-points, bands at 18 k-points): 61 s on 16 vCPUs (Intel Xeon).", "Together these used 4.2 vCPU-hours."]}}